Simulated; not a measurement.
{"formula": "PrBO3", "space_group": "Pnma", "property": "point defect", "of": {"defect": "interstitial O"}, "method": {"name": "r²SCAN supercell at one k-point, searched from several starting structures in PBEsol, corrected for its size, and set against HSE06's band edges", "program": "VASP 6.6.1, with our DFT code for the band edges and the permittivity, and pydefect 0.10.1 for the correction"}, "notes": ["Charges from +2 to −2 were calculated, in a supercell of 80 atoms whose images lie 10.1 Å apart. There, at one mean-value k-point, away from Γ, VASP relaxed 16 defect structures with PBEsol, and then, with r²SCAN, the best at each charge that the defect held. A relaxation stops, often at its first step in the second functional, once it is predicted to gain under 4 meV more in the first or 8 meV in the second, and that gain is counted. One that runs out of steps may have up to 50 meV left. The size correction (after Kumagai and Oba) uses a static permittivity of 11.2 to 14.6 by axis.", "Aligned by the mean electrostatic potential, HSE06's valence-band top lies 0.80 eV below r²SCAN's, and its conduction-band bottom 0.31 eV above r²SCAN's, whose gap is 5.24 eV with the supercell's settings. The 4f electrons of Pr are held in the core, so any band edge, level or trapping that they would bring is left out. Unless it is said below, a deep level stays put while those edges move, so its depth changes by that edge's shift.", "A real Pr ion may take a hole itself, and turn tetravalent, so a state or level that has holes on other atoms may not be real.", "The remaining notes are on the crystal's structure and ground state.", "Pr is calculated as trivalent, with its 4f electrons held in the core, so their moment and levels are left out. Its PAW file is pslibrary's, regenerated with an added f projector that was set by agreement with VASP.", "Pr's filled 4f level can really lie above the anions' bands, and narrow the gap greatly.", "The gap in r²SCAN is usually too narrow, unless a real 4f level lies inside it."], "caution": "Some of these results are doubtful; see the notes after them.", "values": {"host_band_gap_eV": 6.34, "stable_charges": [1, 0, -2], "further_charges_may_be_stable": true, "transition_levels": [{"charges": "+1/0", "above_valence_band_eV": 0.95, "below_conduction_band_eV": 5.39}, {"charges": "0/-2", "above_valence_band_eV": 2.36, "below_conduction_band_eV": 3.99}], "formation_energy_with_fermi_level_at_valence_band_top_eV": {"+1": 1.92, "0": 2.87, "-1": 5.56, "-2": 7.59}, "formation_energy_with_fermi_level_in_mid_gap_eV": 1.24, "growth_for_these_energies": {"favours_the_defect": "most", "chemical_potentials_from_elements_at_0_K_eV": {"O": -1.1}, "in_equilibrium_with": ["O₂ gas at 1000 K and 1 bar"]}, "opposite_growth": {"chemical_potentials_from_elements_at_0_K_eV": {"O": -4.77}, "in_equilibrium_with": ["solid Pr₂O₃ from the Materials Project", "solid PrB₆ from the Materials Project"], "adds_to_formation_energy_eV": 3.67}, "unpaired_electrons": {"+1": 1, "0": 0, "-2": 0}, "capture_of_a_carrier": {"charge_before": 0, "captures": "electron", "zero_phonon_line_eV": 3.65, "relaxation_energy_eV": 3.81, "mean_phonon_energy_meV": null, "huang_rhys_factor": null, "classical_barrier_to_nonradiative_capture_eV": null, "emission_peak_if_radiative_eV": null, "emission_width_at_300_K_eV": null}}, "structure": {"cell": {"a": 5.799, "b": 5.074, "c": 8.178}, "sites": [["Pr", "4c", 0.2428, 0.25, 0.0846], ["B", "4c", 0.0837, 0.25, 0.7384], ["O", "4c", 0.0992, 0.25, 0.5717], ["O", "8d", 0.0878, 0.0167, 0.8234]], "relaxed_in": "r²SCAN", "starting_structure": "a calculated one from the Materials Project"}, "ground_state": {"method": "r²SCAN", "program": "our DFT code", "energy_above_hull_meV_per_atom": 0, "magnetic_order_without_4f_moments": "none"}, "notes_on_the_results": {"notes": ["The level (0/−2) takes more than one electron at once (negative U), and there the charge −1 lies 0.33 eV higher.", "At a charge of −2, it has 2 B at 1.49 to 1.51 Å, and one O atom has moved 1.0 Å away from it. At a charge of 0, it has 1 O at 1.45 Å. At a charge of +1, with one unpaired electron and 72% of the atoms' spin on two O, it has 1 O at 1.39 Å. At a charge of +2, it has 1 O at 1.39 Å.", "The competing phases have Pr only as trivalent, so a real phase with another valence could raise the defect's least cost. From its element at 0 K, whatever else that would form, it costs 1.10 eV less.", "At a charge of 0 the defect can capture an electron from the conduction-band bottom, which frees 3.65 eV. The atoms then rearrange, by 21.6 amu^½ Å in mass-weighted distance, and give 3.81 eV to phonons, which is more than that, so it gives off no light. Of that relaxation, 0.26 eV is the correction for the cell's size, mostly for the ions' polarisation beyond it. The motion and its forces are only those within the cell. An atom moves by 1.5 Å or more, so that distance is too long if a like site lies nearer. By the forces that set off that motion, the phonons' mean energy is 29 meV, and so the Huang–Rhys factor is 132. The two states' parabolas cross 0.00 eV up, which is the classical barrier to capture without light. Any error in HSE06's gap passes into these energies. This capture is at the level (0/−1), 2.69 eV above the valence-band top and 3.65 eV below the conduction-band bottom. That isn't among the levels above, since the state at a charge of −1 misses being stable by 0.33 eV where it comes nearest. In that state, with one unpaired electron and 53% of the atoms' spin on one O, it has 2 B at 1.51 to 1.64 Å, and one O atom has moved 0.9 Å away from it. One pair of parabolas doesn't describe so long a move, so the phonons' energy, the Huang–Rhys factor and the barrier can't be trusted. The electron is taken from its band's edge, though by this method it first traps itself in this crystal, by 0.69 eV, which would lower the zero-phonon line by as much. In our tests in GaN, this method's emission peaks were 0.15 to 0.9 eV too low.", "At a charge of +2, but for the move of the valence-band top to HSE06's, holes are bound hardly more deeply than in the perfect crystal, if at all, and may lie on the host. So that charge isn't counted. Whether a charge more positive than +1 is stable isn't known, since that turns on an energy that this method can't give.", "These numbers aren't settled, and are only for information. With the Fermi level at the valence-band top, the formation energy came out at 1.84 eV at a charge of +2. Counted from the valence-band top, the runs put the level (+2/+1) at 0.09 eV.", "O₂ is taken as no richer than at 1000 K and 1 bar, and all else is at 0 K. With the Fermi level less than 2.55 eV below the conduction-band bottom its energy is below zero, so it would form until it had pushed the Fermi level back.", "Each charge's spin was chosen at a k-point that splits degenerate levels, and in PBEsol unless another came close there, so a higher one may be the true one. Only its likeliest places were calculated, so a lower one may have been missed. Only the nearest neighbours are listed, so longer bonds may be left out. HSE06 often makes so wide a gap too narrow, by a few tenths of an eV or, in the widest, by over 2 eV, so levels may lie further from one edge or both than is given, and one just inside the true gap may be missed. The edges' error also passes into the formation energies of charged states, and of those with a shallow or localised carrier.", "The remaining notes are on the crystal's structure and ground state.", "Only estimates put some other structures of this formula higher, so one may still be lower. They rest on stored DFT results in VASP's r²SCAN, shifted by a fit to the scale of our DFT code's r²SCAN. Only the shift depends on structures that a learned potential relaxed."], "on_the_method": {"known_error": "This sort of defect wasn't checked systematically, but donors' levels deeper than 0.1 eV were 0.4 eV from measured ones on average, and anion vacancies' 0.6 eV; formation energies were 0.5 eV off for Schottky and Frenkel pairs, nearly all in halides, and a like calculation of neutral oxygen vacancies was 0.8 eV off."}}, "run_times": {"this_property": ["Our DFT code, r²SCAN single point (20 atoms, 36 k-points): 9 s on 4 vCPUs (AMD EPYC).", "Our DFT code, HSE06 single point with band energies (20 atoms, 24 k-points, bands at 1 k-point): 40 s on 16 vCPUs (AMD EPYC).", "Our DFT code, r²SCAN single point with band energies (20 atoms, 90 k-points, bands at 4 k-points): 12 s on 4 vCPUs (AMD EPYC).", "Our DFT code, r²SCAN DFPT Γ-point phonons, permittivity and Born charges with their ground state (20 atoms, 36 k-points, 144-point k-mesh for the field's response in a reduced basis): 3.3 min on 16 vCPUs (AMD EPYC).", "pydefect, finite-size charge corrections, 18 runs: 2 to 3 s each on 4 vCPUs, summing to 41 s.", "Its runs, timed or not, include those on the perfect crystal, and any on an element, but not those behind its hull of competing phases."]}}